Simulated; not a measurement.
{"formula": "Lu2Si2O7", "space_group": "P4_32_12", "property": "Pockels effect", "method": {"name": "r²SCAN perturbation theory for χ⁽²⁾, the Raman tensors, the Born charges and the vibrations at Γ, in a clamped cell at 0 K and at low optical frequency", "program": "The DFT code for the response and the vibrations for the crystal's structure, with our own scripts for combining those by Veithen, Gonze and Ghosez's formula", "known_error": "In our tests on ten bulk crystals with gaps over 1.5 eV in r²SCAN, a main entry was typically 16% from the measured one and 0.6 to 1.3 times it, but three or four times off against films of AlN and GaN, and other entries were rougher."}, "notes": ["r is in Voigt's notation, with x, y and z along a, b and c. Symmetry gives the entries that aren't listed, and all change sign in the inverted crystal.", "Each largest value is over all polarisations of the light and directions of the field. The field's sense, which isn't given, is the one that makes r positive, and its parts' signs follow that.", "A field E changes the refractive index n by −n³rE/2.", "The remaining notes are on the crystal's structure and ground state.", "A real form can lie above another if it is made at high pressure or temperature. DFT can also misrank two forms, as r²SCAN puts rutile above anatase, and hcp Co above bcc.", "The gap in r²SCAN is typically 20 to 30% too narrow, by our tests."], "caution": "The crystal's structure or ground state is in some doubt; see the notes after the results.", "values": {"largest_r_pm_per_V": 0.02, "largest_n3r_pm_per_V": 0.13, "largest_n3r_over_the_permittivity_along_the_field_pm_per_V": 0.01, "of_the_largest_r": {"light_polarised": "at θ = 45° from z, at any φ", "field": "at θ = 90° from z and at the light's φ plus 90°", "electrons_part_pm_per_V": 0.0, "ions_part_pm_per_V": 0.02, "clamped_permittivity_along_the_field": 9.03, "vibrations_that_give_most": [{"frequency_cm-1": 331, "part_pm_per_V": -0.08, "kinetic_energy": "76% on O and 15% on Si"}]}, "r_pm_per_V": {"r41": 0.02}, "electrons_parts_pm_per_V": {"r41": 0.0}, "ions_parts_pm_per_V": {"r41": 0.02}, "refractive_indices_for_light_polarised": {"across c": 1.821, "along c": 1.807}}, "measured": ["Measured on Lu2Si2O7 (C2/m): refractive index 1.74 (Ce-doped)."], "structure": {"cell": {"a": 6.556, "c": 11.953}, "sites": [["Lu", "8b", 0.1247, 0.3523, 0.3841], ["Si", "8b", 0.0987, 0.1528, 0.8721], ["O", "4a", 0.185, 0.185, 0], ["O", "8b", 0.0286, 0.0684, 0.6248], ["O", "8b", 0.0535, 0.6649, 0.3238], ["O", "8b", 0.1385, 0.3058, 0.2017]], "relaxed_in": "r²SCAN", "starting_structure": "a measured one from the Crystallography Open Database"}, "ground_state": {"method": "r²SCAN", "program": "dft", "energy_above_hull_meV_per_atom": 9, "magnetic_order": "none"}, "notes_on_the_results": {"notes": ["The electrons' response keeps r²SCAN's own gap, which is about 5.9 eV on its k-mesh, though a mesh can miss the band edges. The cell is clamped, as above its acoustic resonances, so the part that a piezoelectric strain adds is left out.", "The product n³r is largest for about the same light and field as r.", "The ratio of n³r to the clamped permittivity along the field is largest for about the same light and field as r.", "The largest r is a small remainder of larger parts that nearly cancel, so in proportion it's less sure than usual, and may depend much on the structure.", "The structure was relaxed with older ones.", "The remaining notes are on the crystal's structure and ground state.", "The crystal lies 9 meV per atom above another structure of this formula, a measured one (COD 8100597) in space group C2/m."]}, "run_times": {"this_property": ["r²SCAN DFPT Γ-point phonons, permittivity and Born charges with their ground state (44 atoms, 16 k-points, further k-points of its own for the field's response): 6.8 min on 16 vCPUs (Intel Xeon).", "r²SCAN DFPT Raman tensors and χ⁽²⁾ with their ground state (44 atoms, 18 k-points, further k-points of its own for the field's response): 8.7 min on 16 vCPUs (Intel Xeon).", "Together these used 4.1 vCPU-hours."]}}